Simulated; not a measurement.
{"formula": "TiCoCuGa", "space_group": "F-43m", "property": "magnetic ordering temperature, exchange couplings and magnons", "method": {"name": "r²SCAN linear response, with a classical Monte Carlo", "program": "The DFT code and UppASD 6.0.2"}, "notes": ["The spins are turned slightly, with all the electrons free to relax, and the energy is mapped on E = −Σ J e·e over pairs of unit vectors, so a positive J favours parallel spins.", "The Curie–Weiss temperature is much rougher than an ordering temperature, and can have the wrong sign where couplings compete.", "A coupling's neighbours are the number of such pairs that an atom of its first site has, on average.", "The remaining notes are on the crystal's structure and ground state.", "r²SCAN puts the magnetic metals Cr, Fe and Co too low in energy beside many of their compounds, so one that has been made can seem unstable, most of all where that element is among its competing phases.", "r²SCAN can give a metal moments that are too large, or that the real one lacks, and can choose the wrong order."], "caution": "Some of these results are doubtful; see the notes after them.", "structure": {"cell": {"a": 5.91}, "sites": [["Ti", "4a", 0, 0, 0], ["Co", "4c", 0.25, 0.25, 0.25], ["Cu", "4d", 0.75, 0.75, 0.75], ["Ga", "4b", 0.5, 0.5, 0.5]], "relaxed_in": "r²SCAN", "starting_structure": "a calculated one from the Open Quantum Materials Database"}, "values": {"neel_temperature_K": 135, "mean_field_temperature_K": 175, "curie_weiss_temperature_K": -250, "model_keeps_the_order": true, "magnon_bandwidth_meV": 152, "fastest_magnon_speed_km_per_s": 80, "slowest_magnon_speed_km_per_s": 51, "mean_spins_with_what_they_induce_μB": {"Co": 1.17}, "chief_couplings": [{"pair": "Co–Co", "distance_Å": 4.18, "neighbours": 12, "spins": "half opposed", "J_meV": -4.24}, {"pair": "Co–Co", "distance_Å": 5.91, "neighbours": 6, "spins": "opposed", "J_meV": -5.81}, {"pair": "Co–Co", "distance_Å": 7.24, "neighbours": 6, "spins": "parallel", "J_meV": 0.75}, {"pair": "Co–Co", "distance_Å": 7.24, "neighbours": 6, "spins": "parallel", "J_meV": 0.36}, {"pair": "Co–Co", "distance_Å": 7.24, "neighbours": 12, "spins": "opposed", "J_meV": 0.12}, {"pair": "Co–Co", "distance_Å": 8.36, "neighbours": 6, "spins": "parallel", "J_meV": 0.63}, {"pair": "Co–Co", "distance_Å": 8.36, "neighbours": 6, "spins": "parallel", "J_meV": 0.12}, {"pair": "Co–Co", "distance_Å": 9.34, "neighbours": 12, "spins": "opposed", "J_meV": 0.29}, {"pair": "Co–Co", "distance_Å": 9.34, "neighbours": 12, "spins": "parallel", "J_meV": 0.18}, {"pair": "Co–Co", "distance_Å": 10.24, "neighbours": 2, "spins": "opposed", "J_meV": -0.41}, {"pair": "Co–Co", "distance_Å": 10.24, "neighbours": 6, "spins": "opposed", "J_meV": -0.24}, {"pair": "Co–Co", "distance_Å": 11.06, "neighbours": 24, "spins": "parallel", "J_meV": 0.21}, {"pair": "Co–Co", "distance_Å": 11.06, "neighbours": 24, "spins": "opposed", "J_meV": -0.02}]}, "ground_state": {"method": "r²SCAN", "program": "dft", "energy_above_hull_meV_per_atom": 61, "magnetic_order": "antiferromagnetic"}, "notes_on_the_results": {"notes": ["In this calculation it is a metal.", "All of one atom's couplings add up to: Co +52.7 meV. In such a sum each counts as positive where it favours this order. The model fades them out between 12 and 24 Å, and each sum is of the faded ones, though the chief couplings are given whole. Pairs that the crystal's symmetry relates have different couplings in this order, which no Heisenberg model on a rigid lattice would give. One cause may be that the order strains the cell, so that the pairs' lengths differ from those listed by up to 0.02 Å. The couplings are therefore averaged for all but the magnons, and then add up to: Co +45.3 meV. In the model, parallel spins lie 55 meV per spin above this order, with the structure held.", "In the model this order is stable against every small turn, so no spiral, canting or other order lies lower.", "Moments this small change their size as they turn, which the model leaves out, so the temperatures may be wrong by a factor of two or more. Couplings that oppose this order cancel 46% of those that favour it. The Monte Carlo's figure is sensitive to errors in that share.", "The magnons are from linear spin-wave theory without anisotropy. The higher magnons would be broadened by the electrons' spin flips. The model holds these small moments at a fixed size, so its magnons may be far off.", "The response is on a k-mesh of 864 points, with a smearing of 0.1 eV.", "A metal's distant couplings converge slowly. In our test on 142 metals of up to 16 atoms, by the force theorem, a k-mesh 1.5 times as fine, with the couplings faded out by 36 Å, changed the mean-field temperature by a median 1%. It changed those stiffnesses and magnon speeds that we would give as values by a median 3%, and one in ten by over 14%, and it reversed the order's stability against small turns in 9 of the metals.", "The remaining notes are on the crystal's structure and ground state.", "In its magnetic order, a distortion strains the crystal by up to 0.2% and shifts atoms by up to 0.02 Å, which is averaged out in the structure that is given."]}, "run_times": {"this_property": ["r²SCAN single point (8 atoms, 196 k-points, spin-polarised, light settings): 13 s on 4 vCPUs (Intel Xeon).", "r²SCAN single point with exchange couplings (8 atoms, 864 k-points, spin-polarised): 10 min on 8 vCPUs (Intel Xeon).", "UppASD, classical Heisenberg Monte Carlo temperature scan with the model's ground state and spin waves (2 spins and 1,096 couplings per cell, supercells of some thousands of spins): 8.0 min on 2 vCPUs (AMD EPYC).", "Together these used 1.7 vCPU-hours."]}}